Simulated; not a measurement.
{"formula": "Sr2AuZn4Si3", "space_group": "P-4m2", "property": "relaxed structure and formation energy", "method": {"name": "r²SCAN", "program": "dft", "known_error": "On alloys and other crystals with few anions or none in our tests, it missed measured formation enthalpies by 0.05 eV per atom and volumes by 1.5% on average. Its competing phases and elements may have used any of our builds. Put on one zero, their energies agreed within 0.13 meV per atom in nine of ten, but about one magnetic run in fifty ended in another state."}, "notes": ["A learned potential took the relaxation's first steps, and DFT finished it. No distortion of lower symmetry was looked for, except any that an order of spins or orbitals brings, so the crystal may be unstable against one.", "The values with spin–orbit coupling rest on a further run, with no atom moved. All the others leave it out.", "The hull is built from a list of measured and predicted phases of these elements, in the same method. Most of those were relaxed by a learned potential and then loosely by DFT, which in a few left the potential's cell as it was.", "In our tests the cohesive energies of 22 transition metals missed by 0.4 eV per atom on average, and a compound carries its elements' errors in proportion.", "The states at the Fermi level are averaged over about 0.1 eV.", "A label such as Zn1 counts that element's sites, in the structure's order.", "The formation energy is relative to fcc Sr (ferromagnetic in r²SCAN, unlike the real metal; the moments lower that metal by about 8 meV per Sr atom), fcc Au, hcp Zn and diamond Si.", "Our list of phases has no other structure of this formula, so none was compared."], "structure": {"cell": {"a": 4.254, "c": 10.682}, "sites": [["Sr", "2g", 0, 0.5, 0.2539], ["Au", "1a", 0, 0, 0], ["Zn", "1c", 0.5, 0.5, 0.5], ["Zn", "1d", 0, 0, 0.5], ["Zn", "2g", 0, 0.5, 0.862], ["Si", "1b", 0.5, 0.5, 0], ["Si", "2g", 0, 0.5, 0.6316]], "relaxed_in": "r²SCAN", "before_relaxation": {"source": "a calculated one from the Alexandria database", "space_group": "P-4m2", "cell": {"a": 4.268, "c": 10.877}, "sites": [["Sr", "2g", 0, 0.5, 0.2548], ["Au", "1a", 0, 0, 0], ["Zn", "1c", 0.5, 0.5, 0.5], ["Zn", "1d", 0, 0, 0.5], ["Zn", "2g", 0, 0.5, 0.8599], ["Si", "1b", 0.5, 0.5, 0], ["Si", "2g", 0, 0.5, 0.6322]]}}, "values": {"formation_energy_eV_per_atom": -0.376, "energy_above_hull_meV_per_atom": 77, "cohesive_energy_eV_per_atom": 3.07, "band_gap_eV": 0.0, "states_at_fermi_level_per_eV_per_atom": 0.27, "unenhanced_sommerfeld_coefficient_mJ_per_K2_per_mol_of_atoms": 0.63, "density_g_per_cm3": 6.17, "volume_Å3_per_atom": 19.34, "magnetic_order": "none", "formation_energy_with_spin_orbit_eV_per_atom": -0.38, "band_gap_with_spin_orbit_eV": 0.0, "states_at_fermi_level_with_spin_orbit_per_eV_per_atom": 0.27, "dimensions_of_bonding": 3, "is_polar": false, "nearest_neighbours_Å": {"Zn–Si": 2.46, "Au–Zn": 2.59, "Sr–Si": 3.25}, "neighbours": {"Sr": "6 Si (4 at 3.25 and 2 at 3.45 Å), 8 Zn (4 at 3.25 and 4 at 3.38 Å) and 2 Au at 3.45 Å [1 more Si at 4.03 Å]", "Au": "4 Zn at 2.59 Å, 4 Si at 3.01 Å and 4 Sr at 3.45 Å [distorted cuboctahedron]", "Zn1 and Zn2": "4 Si at 2.55 Å, 4 Zn at 3.01 Å and 4 Sr at 3.38 Å", "Zn3": "3 Si (1 at 2.46 and 2 at 2.59 Å), 2 Au at 2.59 Å and 4 Sr at 3.25 Å", "Si1": "4 Zn at 2.59 Å, 4 Au at 3.01 Å and 4 Sr at 3.45 Å [distorted cuboctahedron]", "Si2": "5 Zn (1 at 2.46 and 4 at 2.55 Å) and 4 Sr at 3.25 Å"}, "lowest_mixture_of_other_formulas": [{"formula": "Sr2AuSi3", "space_group": "Fmmm", "share_of_atoms": 0.502, "formation_energy_eV_per_atom": -0.692, "structure_is_from": "OQMD"}, {"formula": "Sr4Zn51", "space_group": "R-3", "share_of_atoms": 0.392, "formation_energy_eV_per_atom": -0.219, "structure_is_from": "the Materials Project"}, {"formula": "SrAu4Zn9", "space_group": "I4/mcm", "share_of_atoms": 0.057, "formation_energy_eV_per_atom": -0.346, "structure_is_by_analogy": true}, {"formula": "Si", "share_of_atoms": 0.049}], "energy_above_that_mixture_meV_per_atom": 77}, "notes_on_the_results": {"notes": ["No lower state came from starting with parallel spins."]}, "run_times": {"relaxation_and_ground_state": ["The learned potential PET-MAD, first guess at the structure, which DFT may not use (10 atoms): 14 s on 4 vCPUs (AMD EPYC).", "r²SCAN single point, 5 runs (10 atoms): from 12 s (192 k-points, light settings) to 23 s (432 k-points) on 4 vCPUs (AMD EPYC), summing to 85 s.", "r²SCAN relaxation (10 atoms, 196 k-points, 5 steps): 22 s on 4 vCPUs (AMD EPYC).", "r²SCAN single point with band energies (10 atoms, 256 k-points, bands at 115 k-points): 11 s on 16 vCPUs (AMD EPYC).", "r²SCAN single point with density of states (10 atoms, 147 k-points, 1,176-point k-mesh for the density of states): 9 s on 16 vCPUs (AMD EPYC).", "r²SCAN+SOC single point with density of states (10 atoms, 147 k-points, 1,176-point k-mesh for the density of states): 29 s on 16 vCPUs (AMD EPYC).", "Together these used 21 vCPU-minutes."]}}